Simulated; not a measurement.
{"formula": "BaCoPuO5", "space_group": "C2/c", "property": "relaxed structure and formation energy", "method": {"name": "r²SCAN+U (U = 2.3 eV on Co and 1 eV on Pu)", "program": "dft", "known_error": "On 18 oxides and halides of Np and Pu in our tests, each left out of the fit of its elements' energies, it missed measured formation enthalpies by 0.04 eV per atom on average, but, partly against estimated enthalpies, it put some halides 0.05 to 0.27 too low."}, "notes": ["A learned potential took the relaxation's first steps, and DFT finished it. No distortion of lower symmetry was looked for, except any that an order of spins or orbitals brings, so the crystal may be unstable against one.", "The values with spin–orbit coupling rest on a further run, with no atom moved and the spins started along c. All the others leave it out.", "The hull is built from a list of measured and predicted phases of these elements, in the same method. Most of those were relaxed by a learned potential and then loosely by DFT, which in a few left the potential's cell as it was.", "The energies of the metals with a U, and of O₂, F₂ and Cl₂, each have a shift that is fitted to measured formation enthalpies.", "The density takes Pu's mass number as 244.", "A label such as O1 counts that element's sites, in the structure's order.", "The formation energy is relative to bcc Ba, Co's fitted energy, Pu's fitted energy and O₂'s fitted energy.", "Our list of phases has no other structure of this formula, so none was compared.", "The moments on plutonium are the spins alone, without the orbital moment, which opposes the spin and is usually as large or larger. The real moments on plutonium, and their order, may be quite different, or they may vanish.", "Plutonium has no stable isotope, so this crystal is radioactive.", "The formation energy isn't corrected for spin–orbit coupling.", "In our tests on oxides, the gap in r²SCAN with a U missed measured ones by 0.5 eV on average, and was about as often too wide as too narrow.", "r²SCAN+U can choose the wrong magnetic order, or give one to a crystal that really has none."], "caution": "Some of these results are doubtful; see the notes after them.", "values": {"formation_energy_eV_per_atom": -2.475, "energy_above_hull_meV_per_atom": 119, "band_gap_eV": 0.97, "gap_is_direct": false, "least_direct_gap_eV": 1.14, "density_g_per_cm3": 6.69, "volume_Å3_per_atom": 16.15, "magnetic_order": "ferromagnetic", "kind_of_order_is_decided_in_this_method": true, "net_moment_μB_per_formula_unit": 5.0, "band_gap_with_spin_orbit_eV": 0.88, "dimensions_of_bonding": 3, "is_polar": false, "nearest_neighbours_Å": {"Co–O": 1.96, "Pu–O": 2.03, "Ba–O": 2.6}, "neighbours": {"Ba": "7 O at 2.60 to 2.90 Å", "Co": "4 O (2 at 1.96 and 2 at 1.97 Å) [CoO₄ tetrahedron, angles 99 to 114°]", "Pu": "6 O (2 at 2.03, 2 at 2.08 and 2 at 2.10 Å) [PuO₆ octahedron]", "O1": "2 Pu at 2.10 Å (144° apart) and 1 Ba at 2.60 Å", "O2": "1 Co at 1.96 Å, 1 Pu at 2.08 Å and 2 Ba at 2.71 and 2.90 Å", "O3": "1 Co at 1.97 Å, 1 Pu at 2.03 Å and 1 Ba at 2.69 Å"}, "shortest_distances_of_other_pairs_Å": {"Ba–Co": 3.51, "Co–Pu": 3.64, "Ba–Pu": 3.73, "Pu–Pu": 4.0}, "lowest_mixture_of_other_formulas": [{"formula": "Ba2PuO5", "space_group": "C2/c", "share_of_atoms": 0.333, "formation_energy_eV_per_atom": -3.037, "structure_is_from": "Alexandria"}, {"formula": "Co3O4", "space_group": "Fd-3m", "share_of_atoms": 0.292, "formation_energy_eV_per_atom": -1.309, "structure_is_from": "the Materials Project"}, {"formula": "BaPuO4", "space_group": "Pbcm", "share_of_atoms": 0.25, "formation_energy_eV_per_atom": -2.996, "structure_is_by_analogy": true}, {"formula": "PuO2", "space_group": "Fm-3m", "share_of_atoms": 0.125, "formation_energy_eV_per_atom": -3.613, "structure_is_from": "the Materials Project"}], "energy_above_that_mixture_meV_per_atom": 119}, "structure": {"cell": {"a": 7.202, "b": 9.791, "c": 7.993, "beta": 113.54}, "sites": [["Ba", "4e", 0, 0.3311, 0.25], ["Co", "4e", 0, 0.6896, 0.25], ["Pu", "4a", 0, 0, 0], ["O", "4e", 0, 0.0657, 0.25], ["O", "8f", 0.0918, 0.1959, 0.5974], ["O", "8f", 0.2051, 0.4408, 0.9058]], "relaxed_in": "r²SCAN+U (U = 2.3 eV on Co and 1 eV on Pu)", "before_relaxation": {"source": "a calculated one from the Alexandria database", "space_group": "C2/c", "cell": {"a": 7.364, "b": 9.875, "c": 8.041, "beta": 114.73}, "sites": [["Ba", "4e", 0, 0.3302, 0.25], ["Co", "4e", 0, 0.6899, 0.25], ["Pu", "4a", 0, 0, 0], ["O", "4e", 0, 0.062, 0.25], ["O", "8f", 0.0882, 0.1967, 0.5958], ["O", "8f", 0.2073, 0.4407, 0.9008]]}}, "notes_on_the_results": {"notes": ["Through its 7 O, Ba shares edges with 2 Ba, 1 Co and 4 Pu, and corners with 4 Co. Through its 4 O, Co shares an edge with 1 Ba, and corners with 4 Ba and 4 Pu. Through its 6 O, Pu shares edges with 4 Ba, and corners with 4 Co and 2 Pu (Pu–O–Pu 144°).", "Occupations of the d and f shells' natural orbitals, out of 1 for each spin, with U = 2.3 eV on Co and 1 eV on Pu: Co, majority 0.99 × 2, 0.98 × 3 and minority 0.99 × 2, 0.12, 0.11, 0.10; Pu, majority 0.99, 0.97, 0.55, 0.46, 0.31, 0.23, 0.21 and minority 0.27, 0.24, 0.22, 0.13 × 2, 0.08, 0.00. These 5f orbitals are found without spin–orbit coupling, which would mix them, so the real states are combinations of them.", "The electrons with a U may settle in several states, and this is the lowest that a search found in this cell.", "The band gap runs from the top of the valence bands at Γ in the minority spin to the bottom of the conduction bands at the zone-boundary point k = (0, 1, 0) in the other. The least direct gap within one spin lies at Γ. Here k is in the reciprocal axes of the conventional cell."]}, "run_times": {"relaxation_and_ground_state": ["The learned potential PET-OMat, first guess at the structure, which DFT may not use (16 atoms): 10 s on 4 vCPUs (AMD EPYC).", "r²SCAN+U single point, 9 runs (16 atoms): from 26 s (3×3×3 k-mesh, spin-polarised, light settings) to 2.0 min (45 k-points, spin-polarised) on 4 vCPUs (Intel Xeon), summing to 10 min.", "r²SCAN+U single point, 13 runs (spin-polarised): from 32 s (32 atoms, 24 k-points, light settings) to 3.1 min (16 atoms, 45 k-points) on 16 vCPUs (Intel Xeon), summing to 17 min.", "r²SCAN+U search for the lowest filling of the orbitals, 2 runs (16 atoms, 12 k-points, spin-polarised, light settings): 28 to 98 s each on 4 vCPUs (Intel Xeon).", "r²SCAN+U relaxation, 3 runs (spin-polarised): from 81 s (16 atoms, 84 k-points, 2 steps) to 4.0 min (32 atoms, 20 k-points, 9 steps) on 16 vCPUs (Intel Xeon), summing to 7.1 min.", "r²SCAN+U single point with band energies, 3 runs (16 atoms, spin-polarised): from 37 s (48 k-points, bands at 14 k-points) to 98 s (160 k-points, bands at 178 k-points) on 16 vCPUs (Intel Xeon), summing to 3.3 min.", "r²SCAN+U+SOC single point with band energies (16 atoms, 48 k-points, bands at 14 k-points): 2.8 min on 16 vCPUs (Intel Xeon).", "Together these used 8.9 vCPU-hours."]}}